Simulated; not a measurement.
{"formula": "SrYRh4", "space_group": "F-43m", "property": "orbital make-up of the electronic states", "method": {"name": "r²SCAN, with Löwdin's projections of the states", "program": "our DFT code", "known_error": "In our tests on 61 crystals, our DFT code and VASP agreed within 0.05 eV on a centre and 1 point on a share nine times in ten, but another choice of orbitals often changes a share by 10 to 60% of itself, and typically moves a centre by 0.1 eV, or by 0.3 for an early metal's d and 0.7 for a metal's p."}, "notes": ["Our DFT code projects the states on free atoms' orbitals, made orthogonal by Löwdin's method, and our own script averages over energy, so counts and shares are approximate.", "A shell's centre is the mean energy of the middle 80% of its filled states, over all its element's atoms, and its marks are the means around their 10% and 90% points. Its count includes its share of the bonds, so a formally empty shell has one too.", "Energies are from the Fermi level, and states are counted down to −12 eV, or −17 for Y 4d. A shell may have gaps between its marks, so its centre is a mean and needn't be a level. Weight in a distant band can pull a mark far out, and the centre too.", "Densities of states are of both spins, and are converged to about 5%, except beside narrow peaks and in dips. Those at the Fermi level are averaged over about 0.1 eV, so beside a steep edge they take in its tail.", "The rest of the states lies in shells that aren't named, such as most elements' outer s, or in no orbital, as between the atoms. Most metals' empty p shells aren't projected on, so their neighbours' counts and shares take in part of that weight.", "The empty d shell of Sr is projected on for the shares, and not for the counts.", "The d shells of Sr and Y are wide enough to take in part of the neighbours' states, so their weight in the filled states and at the Fermi level can be too high."], "structure": {"cell": {"a": 7.586}, "sites": [["Sr", "4a", 0, 0, 0], ["Y", "4c", 0.25, 0.25, 0.25], ["Rh", "16e", 0.6247, 0.6247, 0.6247]], "relaxed_in": "r²SCAN", "starting_structure": "a calculated one from the Alexandria database"}, "values": {"filled_shells": {"Y 4d": {"electrons_per_atom": 2.0, "centre_eV": -2.24, "lower_mark_eV": -3.9, "upper_mark_eV": -0.7}, "Rh 4d": {"electrons_per_atom": 8.4, "centre_eV": -2.21, "lower_mark_eV": -3.9, "upper_mark_eV": -0.5}}, "states_at_the_fermi_level_per_eV_per_atom": 0.69, "mean_states_per_eV_per_atom_in_ranges_from_the_fermi_level": {"−1.5 to 0 eV": 1.44, "−0.3 to 0 eV": 1.22, "0 to 0.3 eV": 0.51, "0 to 1.5 eV": 0.54}, "shares_at_the_fermi_level_percent": {"Rh 4d": 84, "Y 4d": 5, "Sr 4d": 4, "the rest": 7}, "states_at_the_fermi_level_per_eV_per_atom_of_its_element": {"Sr 4d": 0.15, "Y 4d": 0.22, "Rh 4d": 0.87}}, "ground_state": {"method": "r²SCAN", "program": "our DFT code", "energy_above_hull_meV_per_atom": 12, "magnetic_order": "none"}, "notes_on_the_results": {"notes": ["Within 1.5 eV of the Fermi level the density of states, per eV and atom and averaged over about 0.1 eV, is highest (2.50) at −0.75 eV. It stays above half of that from −2.43 to −0.53 eV, which reaches beyond those 1.5 eV. Within 1.5 eV of the Fermi level it is lowest (0.26) at +1.40 eV."]}, "run_times": {"this_property": ["Our DFT code, r²SCAN single point with density of states, 2 runs (6 atoms, 8×8×8 k-mesh, 15×15×15 k-mesh for the density of states): 29 to 34 s each on 4 vCPUs (AMD EPYC).", "Of these, the runs added for the analysis of the shells (methods run: r²SCAN) used 2.3 vCPU-minutes.", "Of these, the runs added for the analysis of the Fermi level (methods run: r²SCAN) used 1.9 vCPU-minutes.", "A calculation may also rest on runs that weren't added for it."]}}